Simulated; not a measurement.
{"formula": "Cu3Sn", "space_group": "P6_3/mmc", "property": "thermal expansion", "method": {"name": "the quasi-harmonic approximation to first order (Grüneisen's relation), by finite displacements in r²SCAN", "program": "The DFT code for the forces and stresses, with our own scripts for the phonons and their sums", "known_error": "In our test of r²SCAN on 24 metals, mostly elements, the mean coefficient near 300 K was typically 10% from the measured one, and nine in ten were within 27%, while along an axis r²SCAN and PBEsol differed by up to 7 × 10⁻⁶/K in seven metals, and by 17 in a layered one."}, "notes": ["The phonons are frozen waves at 2 special wavevectors, in supercells of up to 32 atoms, with the crystal pulled and pushed by up to 0.8%.", "The modes and the stiffness are kept as at 0 K, so above 300 K a real crystal's coefficient usually rises further than these do.", "The full quasi-harmonic approximation, which lets the crystal soften as it swells, is no surer than the first order. Here the full approximation takes each frequency as a straight line in the strain. In our test on seven cubic crystals, a fifth to a third of its rise over the first-order value came from that simplification.", "In our test, a finer set of wavevectors typically moved the Grüneisen parameter of a group of modes by under 0.1, but by up to 0.4, and its mean frequency by up to 6%.", "The listed modes are at the volume of 0 K, and their Grüneisen parameters are for pressure from all sides. A single mode's is less sure than a group's, above all at a low frequency.", "In a metal the axes are much less sure than their mean.", "Left out are defects, melting and other changes of phase, and any anharmonicity beyond the modes' shift with strain.", "In our test the first-order coefficient in plain r²SCAN was 15% too low for Ti, and 11% for Cu.", "A mean coefficient is over the directions, and at one temperature unless a range is named. The bulk moduli are Reuss's bound. Those at 0 and 300 K are the static lattice's at those temperatures' volumes, so they have only the softening that comes from swelling. The modes are grouped by frequency, and their Grüneisen parameters are weighted by heat capacity. Those, the thermal pressures and any compliances are at the volume of 0 K with zero-point motion, and the mean coefficient is the thermal pressure over three times the modulus there.", "Wavevectors q are in the reciprocal axes of the conventional cell.", "The values leave out spin–orbit coupling.", "The remaining notes are on the crystal's structure and ground state.", "r²SCAN puts grey tin, the reference for Sn, about 0.1 eV per atom too far below white tin, the metal (against the real difference in Mehl et al., arXiv:2010.07168). So a metal's formation energy can be about 0.1 eV too high for each Sn atom, as our fit to measured intermetallics also finds, with a wide scatter. That changes its energy above the hull only where elemental Sn is a competing phase."], "caution": "Some of these results are doubtful; see the notes after them.", "structure": {"cell": {"a": 5.512, "c": 4.27}, "sites": [["Cu", "6h", 0.8446, 0.6892, 0.25], ["Sn", "2c", "1/3", "2/3", 0.25]], "relaxed_in": "r²SCAN", "starting_structure": "a calculated one from the Materials Project"}, "values": {"mean_linear_expansion_at_300_K_1e-6_per_K": 19.2, "expansion_by_axis_at_300_K_1e-6_per_K": {"a": 22, "b": 22, "c": 14.2}, "thermal_pressure_by_axis_at_300_K_MPa_per_K": {"a": 6.8, "b": 6.8, "c": 7.1}, "compliances_at_0_K_per_TPa": {"S11 + S12": 6.13, "S13": -2.82, "S33": 7.4}, "mean_linear_expansion_by_temperature_1e-6_per_K": {"100 K": 14.9, "200 K": 18.3, "300 K": 19.2, "400 K": 19.5, "500 K": 19.6, "700 K": 19.8, "1000 K": null, "1300 K": null}, "mean_linear_expansion_from_300_to_1000_K_1e-6_per_K": null, "fully_quasi_harmonic_expansion_at_300_K_1e-6_per_K": 22, "electrons_part_of_expansion_1e-6_per_K": 0.1, "mean_gruneisen_parameter_at_300_K": 2.41, "mean_frequency_by_third_of_the_modes_cm-1": {"lowest": 81, "middle": 130, "highest": 182}, "gruneisen_parameter_by_third_of_the_modes": {"lowest": 2.6, "middle": 2.4, "highest": 2.2}, "part_of_mean_expansion_by_third_of_the_modes_1e-6_per_K": {"lowest": 7.0, "middle": 6.4, "highest": 5.7}, "thermal_pressure_at_300_K_MPa_per_K": 6.8, "zero_point_swelling_percent_of_volume": 0.54, "volume_at_300_K_Å3_per_atom": 14.3, "density_at_300_K_g_per_cm3": 8.98, "static_bulk_modulus_GPa": 122, "bulk_modulus_at_0_K_GPa": 119, "bulk_modulus_at_300_K_GPa": 112, "heat_capacity_at_constant_pressure_at_300_K_J_per_K_mol_atoms": 25.2, "specific_heat_at_300_K_J_per_g_K": 0.326, "electrons_part_of_heat_capacity_J_per_K_mol_atoms": 0.2, "calculated_wavevectors": [{"at": "q = (0, 0, 1/4)", "percent_of_zone": 25.0, "modes_as_cm-1_and_gruneisen_parameter": [[47, 1.3], [47, 1.3], [86, 2.0], [89, 1.6], [89, 1.6], [102, 1.6], [105, 1.9], [105, 1.9], [112, 3.0], [113, 2.5], [113, 2.5], [124, 2.1], [124, 2.1], [129, 2.4], [133, 2.8], [151, 2.2], [151, 2.2], [170, 2.34], [188, 2.25], [190, 2.43], [190, 2.43], [203, 2.13], [205, 2.43], [205, 2.43]]}, {"at": "q = (1/2, 0, 1/4)", "percent_of_zone": 75.0, "modes_as_cm-1_and_gruneisen_parameter": [[49, 3.0], [55, 4.3], [58, 3.7], [82, 3.2], [89, 2.0], [94, 2.3], [101, 2.3], [111, 2.3], [120, 2.8], [121, 2.3], [124, 2.1], [124, 2.6], [137, 2.4], [138, 2.3], [146, 2.4], [147, 2.4], [155, 2.0], [157, 2.2], [174, 2.11], [177, 2.34], [186, 2.47], [192, 2.19], [196, 2.21], [198, 2.04]]}]}, "measured": ["Measured on Cu3Sn (Pmmn): bulk modulus 113.8 GPa (ultrasonic pulse-echo).", "Measured on Cu3Sn (phase not stated): density 8.9 g/cm³ (298 K).", "Measured on Cu3Sn (orthorhombic Cu3Ti type, Pmmn): density 8.9 g/cm³.", "Measured on Cu3Sn (phase not stated): heat capacity 101 J/(mol K) (298 K).", "Measured on Cu3Sn (phase not stated): heat capacity 101 J/(mol K), or 25.2 J/(K·mol of atoms) (298 K).", "Measured on Cu3Sn (Cmcm): heat capacity 100.8 J/(mol K) (polycrystal, 295 K, differential scanning calorimetry).", "Measured on Cu3Sn (phase not stated): linear thermal expansion coefficient 19 10⁻⁶/K (298 K).", "Measured on Cu3Sn (Cmcm): linear thermal expansion coefficient 19 10⁻⁶/K (polycrystal, 293 K, push-rod dilatometry).", "Measured on Cu3Sn (phase not stated): linear thermal expansion coefficient 18.2 10⁻⁶/K.", "Measured on Cu3Sn (ε, orthorhombic, Cmcm): linear thermal expansion coefficient 19 10⁻⁶/K.", "Measured on Cu3Sn (orthorhombic, Cmcm): linear thermal expansion coefficient 19 10⁻⁶/K (298 to 333 K).", "Measured on Cu3Sn (phase not stated): linear thermal expansion coefficient 18.4 10⁻⁶/K (298 to 373 K).", "Measured on Cu3Sn (Cmcm): volume 14.29 Å³/atom (293 K, diffraction).", "Measured on Cu3Sn (Cmcm): volume 14.28 Å³/atom (293 K, diffraction)."], "ground_state": {"method": "r²SCAN", "program": "dft", "energy_above_hull_meV_per_atom": 26, "magnetic_order": "none"}, "notes_on_the_results": {"notes": ["The wavevectors were chosen by the learned potentials PET-OMAD and PET-MAD, which give 26.9 and 14.4 × 10⁻⁶/K for the mean coefficient, on structures that the potentials relaxed and DFT didn't. In our tests such a set typically missed a denser one's mean coefficient by 1%, and one time in ten by 4%, and an axis by three times as much.", "By 1000 K its length along an axis has changed by over 1.7%, beyond which this first-order theory isn't trusted. At face value, and if the crystal stays solid, its mean coefficients in 10⁻⁶/K are 19.9 at 1000 K, 20.0 at 1300 K and an average of 19.7 from 300 to 1000 K, none of which is counted as a result.", "No mode at these wavevectors has a negative Grüneisen parameter.", "In DFT the crystal has no imaginary mode at the wavevectors that were calculated for these numbers, near the volume that zero-point motion gives it. The electrons are smeared by 0.25 eV, which can hide an instability that comes from states near the Fermi level. The crystal is stable throughout the zone in the learned potentials PET-OMAD, PET-MAD and PET-OMat, on structures that the potentials relaxed and DFT didn't.", "A separate calculation of its harmonic spectrum, by frozen waves, found no imaginary mode at its own wavevectors."]}, "run_times": {"this_property": ["The learned potential PET-OMAD, relaxation, and quasi-harmonic phonons in supercells (8-atom unit cell): 51 s on 4 vCPUs (AMD EPYC).", "The learned potential PET-MAD, relaxation, and quasi-harmonic phonons in supercells (8-atom unit cell): 80 s on 4 vCPUs (Intel Xeon).", "The learned potential PET-OMat, relaxation, and quasi-harmonic phonons in supercells (8-atom unit cell): 51 s on 4 vCPUs (Intel Xeon).", "r²SCAN single point, 12 runs (8 atoms, 972 k-points): 14 to 22 s each on 4 vCPUs (AMD EPYC), summing to 3.8 min.", "r²SCAN single point, 24 runs (32 atoms): from 67 s (60 k-points) to 2.0 min (72 k-points) on 16 vCPUs (AMD EPYC), summing to 34 min.", "Together these used 9.6 vCPU-hours."]}}